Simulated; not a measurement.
{"series": "I on Te in 2H-MoTe₂", "what_changes": "the dopant's concentration, and with it the shape of its ordered array", "about": "These values are gathered from the members' own records, and the series may have further members that aren't given here. A pair of members is compared in the methods that have both. The methods disagree on it if two put it in opposite orders, each by more than any stated margin, and it's otherwise too close to tell if one is within that margin. Signs are counted likewise. A percentage is null where the mean size is within the margin. Agreement between methods doesn't show that they're right.", "quantities": [{"quantity": "free electrons for each dopant, with holes negative", "methods_and_checks": ["Plane-wave PAW calculations in VASP 6.6.1 (our patched build) of ordered supercells with the undoped lattice, on r²SCAN's structures (with rVV10 in a layered host), with no spin–orbit coupling. Our own script unfolds their bands onto the host's."], "members": [{"member": "1% of the Te sites (2.6×10²⁰ cm⁻³)", "r²SCAN": 1.0, "TASK": 1.0, "LAK": 1.0}, {"member": "2.08% of the Te sites (5.4×10²⁰ cm⁻³)", "note": "In TASK and LAK it has a moment. In TASK a band edge isn't well defined.", "r²SCAN": 1.0, "TASK": 1.0, "LAK": 1.0}, {"member": "6.25% of the Te sites (1.6×10²¹ cm⁻³)", "note": "Another site or form lies close, and the other methods might prefer it. In HSE06, r²SCAN, TASK and LAK its carriers are neither clearly free nor clearly bound. In HSE06, r²SCAN, TASK and LAK a band edge isn't well defined."}], "agreement": {"margin": 0.15, "all methods": {"on_each_member's_sign": {"agree": 2, "disagree": 0}, "on_each_pair's_order": {"agree": 0, "disagree": 0, "too_close_to_tell": 1}}, "TASK against r²SCAN": {"on_each_member's_sign": {"agree": 2, "disagree": 0}, "on_each_pair's_order": {"agree": 0, "disagree": 0, "too_close_to_tell": 1}, "mean_difference": 0.0, "mean_absolute_difference_as_percent_of_the_mean_size": 0.0, "mean_absolute_difference_in_changes_between_members_as_percent_of_their_mean_size": null}, "LAK against r²SCAN": {"on_each_member's_sign": {"agree": 2, "disagree": 0}, "on_each_pair's_order": {"agree": 0, "disagree": 0, "too_close_to_tell": 1}, "mean_difference": 0.0, "mean_absolute_difference_as_percent_of_the_mean_size": 0.0, "mean_absolute_difference_in_changes_between_members_as_percent_of_their_mean_size": null}}}, {"quantity": "the change in the gap between the host's band edges, at the undoped lattice, in eV", "methods_and_checks": ["Plane-wave PAW calculations in VASP 6.6.1 (our patched build) of ordered supercells with the undoped lattice, on r²SCAN's structures (with rVV10 in a layered host), with no spin–orbit coupling. Our own script unfolds their bands onto the host's. None of these functionals has the carriers' dynamical screening, which narrows a real doped crystal's gap, and only the hybrid has part of their exchange. The gap's narrowing by carriers missed our check: for Si in β-Ga₂O₃ and Zn in GaAs, HSE06 gave only about 12% of that inferred from measurements, and the meta-GGAs about 5%. For 11 isovalent dopants in tetrahedral hosts and In₂O₃, HSE06's change of gap, with the lattice free, always had the measured sign, and a median error of 0.02 eV, or 18% (15 to 34% in the meta-GGAs). It missed our check on the differences between one host's dopants. The array's shape matters. For 147 dopants in two shapes of cell, scaled to one concentration, r²SCAN's change of gap differed by a median of 0.012 eV (28% of it), and for one in ten by over 0.04 eV, or more than its own size. The edges are the host's own, at Γ and at 0.58 of the way from Γ to K, and each is the mean of any states that the dopant splits, at one k-point of the cell. Its own states, a split-off one or another valley may lie further into the gap."], "members": [{"member": "1% of the Te sites (2.6×10²⁰ cm⁻³)", "r²SCAN": -0.014, "TASK": -0.017, "LAK": -0.014}, {"member": "2.08% of the Te sites (5.4×10²⁰ cm⁻³)", "note": "In TASK and LAK it has a moment. In TASK a band edge isn't well defined.", "r²SCAN": -0.027, "LAK": -0.022}, {"member": "6.25% of the Te sites (1.6×10²¹ cm⁻³)", "note": "Another site or form lies close, and the other methods might prefer it. In HSE06, r²SCAN, TASK and LAK its carriers are neither clearly free nor clearly bound. In HSE06, r²SCAN, TASK and LAK a band edge isn't well defined."}], "agreement": {"margin": 0.01, "all methods": {"on_each_member's_sign": {"agree": 2, "disagree": 0}, "on_each_pair's_order": {"agree": 0, "disagree": 0, "too_close_to_tell": 1}}, "LAK against r²SCAN": {"on_each_member's_sign": {"agree": 2, "disagree": 0}, "on_each_pair's_order": {"agree": 0, "disagree": 0, "too_close_to_tell": 1}, "mean_difference": 0.0025, "mean_absolute_difference_as_percent_of_the_mean_size": 12.2, "mean_absolute_difference_in_changes_between_members_as_percent_of_their_mean_size": 38.5}}}, {"quantity": "the electrons' optical mass, in free electron masses", "methods_and_checks": ["Plane-wave PAW calculations in VASP 6.6.1 (our patched build) of ordered supercells with the undoped lattice, on r²SCAN's structures (with rVV10 in a layered host), with no spin–orbit coupling. Our own script unfolds their bands onto the host's. The masses missed our check against measured plasma energies: for 10 pairs of host and dopant, HSE06's median error was 32%, and the meta-GGAs' 19 to 34%. In HSE06, Mo in In₂O₃ got no mass, and counts as a miss. P in Ge was within 1%, Sn in In₂O₃ about 10% too light, C in GaAs 45% too heavy, and Nb in SrTiO₃ 65% too light. Two labs' masses for Al in ZnO themselves differ by a factor of 1.8. Between two shapes of cell, for 120 donors and acceptors in r²SCAN, the dopant's effect on the Fermi level differed by a median of 0.006 eV (2% of its depth), and for one in ten by over 0.04 eV (9%). Its effect on the mass differed by under 4% of the mass for nine in ten."], "members": [{"member": "1% of the Te sites (2.6×10²⁰ cm⁻³)", "r²SCAN": 0.568, "TASK": 0.672, "LAK": 0.563}, {"member": "2.08% of the Te sites (5.4×10²⁰ cm⁻³)", "note": "In TASK and LAK it has a moment. In TASK a band edge isn't well defined.", "r²SCAN": 0.62}]}, {"quantity": "the electrons' optical mass over that of the undoped host's rigid bands with as many, less one, in %", "methods_and_checks": ["Plane-wave PAW calculations in VASP 6.6.1 (our patched build) of ordered supercells with the undoped lattice, on r²SCAN's structures (with rVV10 in a layered host), with no spin–orbit coupling. Our own script unfolds their bands onto the host's. Between two shapes of cell, for 120 donors and acceptors in r²SCAN, the dopant's effect on the Fermi level differed by a median of 0.006 eV (2% of its depth), and for one in ten by over 0.04 eV (9%). Its effect on the mass differed by under 4% of the mass for nine in ten."], "members": [{"member": "1% of the Te sites (2.6×10²⁰ cm⁻³)", "r²SCAN": 0.0, "TASK": -2.0, "LAK": -1.0}, {"member": "2.08% of the Te sites (5.4×10²⁰ cm⁻³)", "note": "In TASK and LAK it has a moment. In TASK a band edge isn't well defined.", "r²SCAN": 3.0}]}]}